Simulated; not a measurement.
{"formula": "CdZn2(PO4)2", "space_group": "P-1", "property": "relaxed structure and formation energy", "method": {"name": "r²SCAN", "program": "dft", "known_error": "On oxides and halides in our tests, it missed measured formation enthalpies by 0.07 eV per atom and volumes by 1% on average. Its competing phases and elements may have used any of our builds. Put on one zero, their energies agreed within 0.13 meV per atom in nine of ten, but about one magnetic run in fifty ended in another state."}, "notes": ["A learned potential took the relaxation's first steps, and DFT finished it. No distortion of lower symmetry was looked for, except any that an order of spins or orbitals brings, so the crystal may be unstable against one.", "The hull is built from a list of measured and predicted phases of these elements, in the same method. Most of those were relaxed by a learned potential and then loosely by DFT, which in a few left the potential's cell as it was.", "A label such as O1 counts that element's sites, in the structure's order.", "The formation energy is relative to hcp Cd, hcp Zn, black P (measured enthalpies usually start from red P or else from white P, which lies higher) and O₂ molecules.", "Our list of phases has no other structure of this formula, so none was compared.", "The gap in r²SCAN is typically 20 to 30% too narrow, by our tests."], "structure": {"cell": {"a": 5.15, "b": 5.221, "c": 6.483, "alpha": 74.93, "beta": 86.01, "gamma": 65.24}, "sites": [["Cd", "1a", 0, 0, 0], ["Zn", "2i", 0.2945, 0.2438, 0.3127], ["P", "2i", 0.3447, 0.3798, 0.7732], ["O", "2i", 0.1165, 0.6867, 0.6783], ["O", "2i", 0.2565, 0.244, 0.9921], ["O", "2i", 0.3657, 0.6048, 0.2007], ["O", "2i", 0.3844, 0.1699, 0.6302]], "relaxed_in": "r²SCAN", "before_relaxation": {"source": "a calculated one from the Open Quantum Materials Database", "space_group": "P-1", "cell": {"a": 5.049, "b": 5.273, "c": 6.466, "alpha": 74.38, "beta": 84.58, "gamma": 65.92}, "sites": [["Cd", "1a", 0, 0, 0], ["Zn", "2i", 0.2891, 0.2451, 0.3191], ["P", "2i", 0.3508, 0.3749, 0.7722], ["O", "2i", 0.1325, 0.6803, 0.6707], ["O", "2i", 0.2574, 0.2486, 0.9975], ["O", "2i", 0.3492, 0.6148, 0.2098], ["O", "2i", 0.3775, 0.1599, 0.6374]]}}, "values": {"formation_energy_eV_per_atom": -2.096, "energy_above_hull_meV_per_atom": 8, "cohesive_energy_eV_per_atom": 4.67, "band_gap_eV": 3.46, "gap_is_direct": false, "least_direct_gap_eV": 3.76, "density_g_per_cm3": 4.71, "volume_Å3_per_atom": 11.74, "magnetic_order": "none", "dimensions_of_bonding": 3, "is_polar": false, "nearest_neighbours_Å": {"P–O": 1.53, "Zn–O": 1.99, "Cd–O": 2.18}, "neighbours": {"Cd": "6 O (2 at 2.18, 2 at 2.28 and 2 at 2.86 Å) [2 more O at 3.19 Å]", "Zn": "5 O at 1.99 to 2.10 Å [ZnO₅ trigonal bipyramid]", "P": "4 O (1 at 1.53, 1 at 1.54 and 2 at 1.55 Å)", "O1": "1 P at 1.53 Å, 1 Zn at 1.99 Å (P–O–Zn 119°) and 1 Cd at 2.86 Å", "O2 and O3": "1 P at 1.54 to 1.55 Å, 1 Zn at 2.01 to 2.10 Å and 1 Cd at 2.18 to 2.28 Å", "O4": "1 P at 1.55 Å and 2 Zn at 2.04 and 2.05 Å"}, "shortest_distances_of_other_pairs_Å": {"Zn–Zn": 3.14, "Cd–Zn": 3.38}, "lowest_mixture_of_other_formulas": [{"formula": "Cd3Zn9(PO4)8", "space_group": "P-1", "share_of_atoms": 0.889, "formation_energy_eV_per_atom": -2.112, "structure_is_by_analogy": true}, {"formula": "Cd3(PO4)2", "space_group": "P2_1/c", "share_of_atoms": 0.111, "formation_energy_eV_per_atom": -2.043, "structure_is_by_analogy": true}], "energy_above_that_mixture_meV_per_atom": 8}, "notes_on_the_results": {"notes": ["Through its 6 O, Cd shares edges with 2 Zn, and corners with 2 Zn and 6 P. Through its 5 O, Zn shares edges with 1 Cd and 1 Zn, and corners with 1 Cd and 5 P. Through its 4 O, P shares corners with 3 Cd and 5 Zn.", "The relaxed crystal is itself among the listed phases, one from OQMD.", "No moments survive from a start with parallel spins.", "The band gap is indirect, from a point near k = (0.27, 0.11, −0.47) to Γ. The least direct gap lies at Γ. Here k is in the reciprocal axes of the conventional cell."]}, "run_times": {"relaxation_and_ground_state": ["The learned potential PET-MAD, first guess at the structure, which DFT may not use (13 atoms): 17 s on 4 vCPUs (AMD EPYC).", "r²SCAN single point (13 atoms, 75 k-points, spin-polarised): 25 s on 4 vCPUs (Intel Xeon).", "r²SCAN single point (13 atoms, 245 k-points): 23 s on 16 vCPUs (Intel Xeon).", "r²SCAN relaxation (13 atoms, 75 k-points, 6 steps): 12 s on 16 vCPUs (Intel Xeon).", "r²SCAN single point with band energies (13 atoms, 75 k-points, bands at 197 k-points): 8 s on 16 vCPUs (Intel Xeon).", "r²SCAN single point with band energies, 2 runs (13 atoms, 75 k-points): 13 s (bands at 15 k-points) and 16 s (bands at 22 k-points) on 4 vCPUs (Intel Xeon).", "Together these used 16 vCPU-minutes."]}}